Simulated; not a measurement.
{"formula": "BaMgBe2F8", "space_group": "C2/m", "property": "electric field gradients and quadrupole couplings", "method": {"name": "r²SCAN", "program": "dft", "known_error": "In our tests on 74 crystals, 83 quadrupole couplings of various elements lay typically 10% from the measured ones, and within 25% four times in five, though small ones can be far off."}, "notes": ["The gradients are for atoms at rest. Vzz is the tensor's principal value of largest size. A coupling is the size of eQVzz/h, for the isotope's tabulated quadrupole moment Q (Stone, IAEA, INDC(NDS)-0833, 2021). A site's number counts its element's sites in the structure's order.", "The remaining notes are on the crystal's structure and ground state.", "The gap of a halide in r²SCAN is typically 25 to 35% too narrow, by our tests."], "caution": "The crystal's structure or ground state is in some doubt; see the notes after the results.", "values": {"sites": {"Ba": {"Vzz_1e21_V_per_m2": -11.2, "asymmetry": 0.01, "isotope": "137Ba", "quadrupole_coupling_size_MHz": 63.6, "highest_NQR_line_MHz": 31.8}, "Mg": {"Vzz_1e21_V_per_m2": -1.35, "asymmetry": 0.36, "Vzz_axis": "towards a neighbouring F", "isotope": "25Mg", "quadrupole_coupling_size_MHz": 6.52, "highest_NQR_line_MHz": 1.91}, "Be": {"Vzz_1e21_V_per_m2": -0.156, "asymmetry": 0.12, "isotope": "9Be", "quadrupole_coupling_size_MHz": 0.2, "highest_NQR_line_MHz": 0.1}, "F1": {"Vzz_1e21_V_per_m2": 8.22, "asymmetry": 0.23}, "F2": {"Vzz_1e21_V_per_m2": 4.51, "asymmetry": 0.01}, "F3": {"Vzz_1e21_V_per_m2": 5.85, "asymmetry": 0.53}}}, "structure": {"cell": {"a": 8.297, "b": 5.222, "c": 7.535, "beta": 93.66}, "sites": [["Ba", "2a", 0, 0, 0], ["Mg", "2c", 0, 0, 0.5], ["Be", "4i", 0.3655, 0, 0.7133], ["F", "4i", 0.225, 0, 0.577], ["F", "4i", 0.3159, 0, 0.9112], ["F", "8j", 0.0294, 0.2561, 0.3073]], "relaxed_in": "r²SCAN", "starting_structure": "a calculated one from the Alexandria database"}, "ground_state": {"method": "r²SCAN", "program": "dft", "energy_above_hull_meV_per_atom": 25, "magnetic_order": "none"}, "notes_on_the_results": {"notes": ["The remaining notes are on the crystal's structure and ground state.", "Started from a learned potential's guess instead, DFT relaxes the crystal into another form, with space group P-3m1 and 13.71 Å³ per atom, which is 10 meV per atom lower, and which the energy above the hull doesn't count."]}, "run_times": {"this_property": ["r²SCAN single point with electric field gradients (12 atoms, 240 k-points): 13 s on 4 vCPUs (Intel Xeon)."]}}